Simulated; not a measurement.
{"property": "capture of carriers at a defect's level", "host": "4H-SiC", "formula": "SiC", "space_group": "P6_3mc", "defect": "a vacancy of Si next to an interstitial H", "symbol": "v_Si–H_i", "level": "(-2/-3)", "lies_on": "the quasi-cubic site of Si", "series": ["Capture at the levels of v_Si–H_i in 4H-SiC", "Capture at the (-2/-3) level of v_Si in 4H-SiC, alone and with a neighbouring defect", "Capture at the (-2/-3) level of H_i in 4H-SiC, alone and with a neighbouring defect"], "method": "Every value is calculated by DFT, and not measured, in our plane-wave PAW DFT code. Each is under its method's name: the screened hybrid HSE06; DD-r²SCAN, which is r²SCAN with a share of 1/ε∞ = 0.151 of unscreened exact exchange; the middle-range hybrid HISS; or plain r²SCAN, whose gap is too narrow. The cell has 160 sites, on r²SCAN's lattice, with a shifted 2×2×2 k-mesh and smooth cutoffs centred on 480 eV (HSE06 and HISS) and 510 eV (DD-r²SCAN and r²SCAN). Each charge's start came from a search of many sites, shapes and spins in r²SCAN and HSE06, on an earlier build. HSE06 relaxed those starts. To find two states that a downhill path joins, one charge's structure is then given the other charge and relaxed. Each method relaxed both states at those spins, and followed each along the line through the minima, with closed shells kept unpolarised. Lower electronic states were searched for at both minima's structures, and not at the other points. The points take a looser SCF tolerance than the default, which moved a test's energy by under 0.2 meV. Where the carrier leaves its orbital on the defect, the difference of the two curves is extended as a straight line. Levels have Kumagai and Oba's correction (Phys. Rev. B 89, 195205), and count from that method's own band edges. The ions beyond the cell are added, as a second vibration that a point charge displaces, to the relaxation energies, Huang–Rhys factors, light, barriers and cross-sections. Cross-sections follow Alkauskas, Yan and Van de Walle (Phys. Rev. B 90, 075202), on each method's anharmonic curves. All take HSE06's electron–phonon coupling with the bands within 26 meV of the edge, uncorrected for the cell's charge, and a point charge's Sommerfeld factor at HSE06's harmonic mean mass. That analysis is by our own code. There is no spin–orbit coupling, dispersion term, vibrational entropy or narrowing of the gap by vibrations.", "lab_check": {"result": "This kind missed most of the marks that were set before it was compared with measurements. Only its levels passed. The figures are HSE06's, mostly for Si, Ge and GaN, and no gate oxide or silicon nitride was checked.", "levels": "Passed in HSE06 and DD-r²SCAN, and missed in the other two. 55 of 57 were found, and missed by 0.13 eV on average (10% of the gap), and by up to 0.67. DD-r²SCAN's missed by 0.13, HISS's by 0.18 and r²SCAN's by 0.28. Differences within a host missed by 0.14 eV, which is 90% of their mean size, though those over 0.2 eV had the right sign in 93% of pairs. The only three in oxides (Ga₂O₃ and ZnO) were all about 0.4 eV too shallow (34 to 71% of their depth). HSE06's gaps of GaN and AlN are 8% too narrow, and the other hybrids' 5 to 16% too wide. Oxides' gaps may be further off.", "relaxation_energies": "Missed. 20 were too large by 0.17 eV on average (53% of the measured mean), as an offset and not a factor, and the other hybrids' were larger still. In GaN about 0.07 eV of that comes from how the measured ones are defined. Changes within a host were good to 28%, and those over 0.1 eV had the right sign in 96% of pairs. Ten phonon energies were 37% too low, largely as they leave out the ions beyond the cell.", "light": "Missed. All 16 energies were too low, by 0.45 eV on average (17%; DD-r²SCAN's missed by 12% and HISS's by 11%) and by up to 1.3 in ZnO, though changes over 0.2 eV within a host all had the right sign. Ten widths in GaN were within 11% on average, but their order was unreliable.", "cross_sections": "Missed badly. 30 of 44 got a value. The 16 that release under three times their relaxation energy were off by a median factor of 10, and by up to 10⁵. The other 14 were off by a median factor of about 6,000, and by up to 10¹⁰ or more, nearly all too low, as were all 7 at attractive centres.", "barriers": "Missed. The cross-sections' own had a value for only 11, which missed by 0.02 eV on average, or as much as their size. Of the 16 classical barriers on the curves, 8 were under 0.1 eV, and the rest were 0.12 to 2.3 eV. So a high barrier or a small cross-section here doesn't show that the real capture is slow."}, "known_error": "A random sample, of 69 levels of 25 defects, was repeated in HSE06 in a cell about twice as large, at one k-point. In gaps over 2 eV the levels moved by 0.3% of the gap on average, the relaxation energies by 1.5% of their mean and the barriers by 5% of theirs. In narrower gaps those were 1.3%, 7% and 27%, the last mostly in a few cases. Cross-sections typically moved under twofold, but at worst by over 10⁵ (in Ge). By the later, fuller set of those repeats, about one in nine distances between the minima, and one in seven Huang–Rhys factors, moved by 10% or more. Searching 26 crossings in all coordinates changed their barriers by about 20% of their mean, and lowered 5 by over 0.1 eV. In a small cell, VASP's HSE06 repeated 172 sums of the two relaxation energies to 0.3% of their mean in the wider gaps, and to 0.5% in the narrower. In one more it ended in another electronic state, and was 55% higher. A barrier that rests on an extended curve is rough. Searching 61 defects again, with three times the random moves, found a lower state at 7 of their 183 stable charges (4%).", "definitions": "Q is the mass-weighted distance along the straight line from the higher charge's minimum (x = 0) to the lower's (x = 1). A charge's relaxation energy is its energy at the other's structure above its own minimum. Its phonon energy is from the cell's curvature along Q about that minimum, and its Huang–Rhys factor counts the phonons in its relaxation. A barrier on the curves is the least classical energy at which the two states meet, with the carrier at its band's edge. Tunnelling or a crossing off the line can make a real activation energy far lower, and a repulsive centre's field adds to it. Marcus's is (released − λ)²/4λ, for the mean relaxation energy λ, where the two are within twofold. A capture is inverted if it releases more than the final charge's relaxation energy. Light's energies are vertical ones, between the level and that band's edge. They're given where they lie in the gap and both charges keep the carrier on the defect, and don't show that it glows. A width is at half height, for a Gaussian. It takes one vibration along the line for all those in the cell, and so is narrower than they would give wherever soft and stiff ones both take part. A cross-section is for direct capture by many phonons alone, into one final structure, and is the coefficient over √(3kT/m), with the density-of-states mass. It leaves out capture through excited or hydrogen-like states, other vibrations, Auger capture and light, so a real one can be far larger. The carrier is taken to be in its band, though many oxides trap holes by themselves. A host's atom between the sites, with an empty site beside it, has sometimes just swung aside by about 1 Å, with its bonds whole. A small v is a vacancy.", "notes_with_values_in_HSE06_unless_they_name_another_method": ["Some of these results are doubtful; see the notes after them."], "band_gap_eV": {"HSE06": 3.14, "DD-r²SCAN": 3.5, "HISS": 3.68, "r²SCAN": 2.61}, "level_above_valence_band_eV": {"HSE06": 2.6, "DD-r²SCAN": 2.79, "HISS": 2.99, "r²SCAN": 2.26}, "distance_between_the_minima_u½Å": {"HSE06": 0.75, "DD-r²SCAN": 0.77, "HISS": 0.8, "r²SCAN": 0.7}, "longest_move_of_an_atom_Å": {"HSE06": 0.07, "DD-r²SCAN": 0.07, "HISS": 0.08, "r²SCAN": 0.07}, "part_of_each_relaxation_energy_from_ions_beyond_the_cell_eV": 0.09, "states": [{"charge": -2, "net_spin_μB": 1, "structure_in_HSE06": "One H lies between the sites, with 1 C at 1.10 Å. A 4-fold site of Si is empty, 0.88 Å from the H.", "relaxation_energy_eV": {"HSE06": 0.36, "DD-r²SCAN": 0.39, "HISS": 0.46, "r²SCAN": 0.3}, "phonon_energy_meV": {"HSE06": 65, "DD-r²SCAN": 66, "HISS": 69, "r²SCAN": 63}, "Huang_Rhys_factor": {"HSE06": 4.9, "DD-r²SCAN": 5.3, "HISS": 6.1, "r²SCAN": 4.1}}, {"charge": -3, "net_spin_μB": 0, "structure_in_HSE06": "One H lies between the sites, with 1 C at 1.10 Å. A 4-fold site of Si is empty, 0.86 Å from the H.", "relaxation_energy_eV": {"HSE06": 0.41, "DD-r²SCAN": 0.43, "HISS": 0.48, "r²SCAN": 0.36}, "phonon_energy_meV": {"HSE06": 70, "DD-r²SCAN": 71, "HISS": 73, "r²SCAN": 69}, "Huang_Rhys_factor": {"HSE06": 5.3, "DD-r²SCAN": 5.6, "HISS": 6.1, "r²SCAN": 4.6}}], "electron_capture": {"reaction": "v_Si–H_i(-2) + e⁻ → v_Si–H_i(-3)", "centre": "repulsive", "energy_released_eV": {"HSE06": 0.54, "DD-r²SCAN": 0.71, "HISS": 0.69, "r²SCAN": 0.35}, "barrier_on_the_curves_eV": {"HSE06": 0.01, "DD-r²SCAN": 0.04, "HISS": 0.02, "r²SCAN": 0.0}, "Marcus's_barrier_eV": {"HSE06": 0.02, "DD-r²SCAN": 0.05, "HISS": 0.03, "r²SCAN": 0.0}, "emitted_light_eV": {"HSE06": 0.13, "DD-r²SCAN": 0.28, "HISS": 0.21}, "absorbed_light_that_frees_the_carrier_eV": {"HSE06": 0.9, "DD-r²SCAN": 1.1, "HISS": 1.15, "r²SCAN": 0.65}, "doubts_on_the_cross_section": "The coupling was taken at a minimum beyond the stretch over which the curves follow one orbital, so it may be another orbital's.", "direct_multiphonon_cross_section_at_300_K_cm²": {"HSE06": 1.5e-19, "DD-r²SCAN": 9.1e-20, "HISS": 1.3e-19, "r²SCAN": 1.4e-19}, "its_range_among_the_hybrids_in_decades": 0.2, "in_HSE06": {"coupling_eV_per_u½Å": 0.022, "coupling_taken_at": "v_Si–H_i(-3)", "Sommerfeld_factor_at_300_K": 0.00034, "coefficient_at_300_K_cm³_per_s": 2.9e-12, "cross_section_cm²": {"150 K": 1.3e-20, "450 K": 4.4e-19}, "its_activation_energy_near_300_K_eV": 0.08}}, "hole_capture": {"reaction": "v_Si–H_i(-3) + h⁺ → v_Si–H_i(-2)", "centre": "attractive", "energy_released_eV": {"HSE06": 2.6, "DD-r²SCAN": 2.79, "HISS": 2.99, "r²SCAN": 2.26}, "barrier_rests_on_an_extended_curve_in": "HSE06, DD-r²SCAN, HISS and r²SCAN", "barrier_on_the_curves_eV": {"HSE06": "over 2.5", "DD-r²SCAN": "over 2.5", "HISS": "over 2.5", "r²SCAN": "over 2.5"}, "Marcus's_barrier_eV": {"HSE06": "over 2.5", "DD-r²SCAN": "over 2.5", "HISS": "over 2.5", "r²SCAN": "over 2.5"}, "emitted_light_eV": {"HSE06": 2.24, "DD-r²SCAN": 2.4, "HISS": 2.53, "r²SCAN": 1.96}, "its_width_at_0_K_eV": {"DD-r²SCAN": 0.39, "HISS": 0.44}, "absorbed_light_that_frees_the_carrier_eV": {"HSE06": 3.01, "DD-r²SCAN": 3.23, "HISS": 3.47}, "doubts_on_the_cross_section": "In HSE06 the capture releases over three times its relaxation energy, where one vibration gives far too little, and other routes usually take over. An attractive centre often captures much faster through its hydrogen-like states.", "direct_multiphonon_cross_section_at_300_K_cm²": {"HSE06": "under 1e-24", "DD-r²SCAN": "under 1e-24", "HISS": "under 1e-24", "r²SCAN": "under 1e-24"}, "in_HSE06": {"coupling_eV_per_u½Å": 0.055, "coupling_taken_at": "v_Si–H_i(-2)", "Sommerfeld_factor_at_300_K": 40.0}}, "agreement_between_methods": {"the_level_lies": {"in the gap's upper half": "HSE06, DD-r²SCAN, HISS and r²SCAN"}, "the_lower_barrier_on_the_curves_is": {"the electron's": "HSE06, DD-r²SCAN, HISS and r²SCAN"}, "the_electron's_capture_is": {"inverted": "HSE06, DD-r²SCAN and HISS", "not inverted": "r²SCAN"}, "the_hole's_capture_is": {"inverted": "HSE06, DD-r²SCAN, HISS and r²SCAN"}, "range_of_λ_among_the_hybrids_as_percent_of_its_mean": 21}, "atoms_in_HSE06": {"orbital_that_takes_the_carrier": "By Löwdin's projections at x = 0.5 and one k-point, which can make like atoms differ, it has 58% on C4 (mostly p) and 7% on C3 (mostly p), and 4% on the half of the atoms that is furthest from the defect.", "bonds_and_near_distances_that_change_most_Å_from_-2_to_-3": ["Si6–C4 1.844 → 1.779", "Si5–C4 1.835 → 1.775", "Si4–C4 1.833 → 1.781", "C2–C3 3.345 → 3.382", "C4–C1 3.331 → 3.295", "Si6–C5 1.881 → 1.910", "C7–Si5 1.880 → 1.907", "C6–Si4 1.883 → 1.908"], "shortest_distances_between_a_vacancy's_neighbours_Å": ["C–C 3.27 → 3.28 (3.08 in the perfect crystal)", "C–C 3.29 → 3.30 (3.08 in the perfect crystal)", "C–C 3.33 → 3.30 (3.08 in the perfect crystal)", "C–C 3.34 → 3.38 (3.08 in the perfect crystal)", "C–C 3.36 → 3.38 (3.08 in the perfect crystal)", "C–C 3.38 → 3.40 (3.08 in the perfect crystal)"], "columns": "atom | place at x = 0, in Å from the defect's middle | move to x = 1, in Å | moments at x = 0 and 1, in μB | Bader charges likewise", "nearest_atoms": ["H1 | -0.36 0.22 -0.13 | 0.00 -0.04 -0.02 | 0.01 0.00 | 0.14 0.16", "C1 | -1.26 0.71 -0.53 | 0.01 -0.01 0.00 | 0.01 0.00 | -2.29 -2.31", "C2 | 0.35 -0.24 2.16 | 0.00 0.02 0.03 | 0.04 0.00 | -2.75 -2.78", "C3 | 2.03 0.74 -0.56 | 0.02 0.03 0.00 | 0.05 0.00 | -2.75 -2.79", "C4 | 0.36 -2.20 -0.56 | -0.01 0.03 0.00 | 0.54 0.00 | -2.29 -2.79", "Si1 | -1.18 2.44 0.13 | 0.01 -0.01 0.00 | 0.00 0.00 | 2.87 2.87", "Si2 | -2.73 -0.22 0.14 | 0.01 -0.01 -0.01 | 0.00 0.00 | 2.87 2.87", "Si3 | -1.18 0.67 -2.39 | 0.01 -0.01 0.00 | 0.00 0.00 | 2.86 2.85", "C5 | 0.36 -0.21 -3.02 | 0.00 -0.01 0.00 | 0.01 0.00 | -2.85 -2.86", "Si4 | 1.91 -2.87 0.14 | -0.06 0.01 -0.03 | 0.04 0.00 | 2.88 2.87", "Si5 | -1.19 -2.88 0.15 | 0.05 0.00 -0.04 | 0.05 0.00 | 2.87 2.87", "Si6 | 0.36 -1.99 -2.40 | 0.00 -0.02 0.06 | 0.05 0.00 | 2.86 2.86", "C6 | 1.90 -2.89 2.03 | -0.01 0.00 -0.01 | 0.00 0.00 | -2.87 -2.87", "C7 | -1.19 -2.89 2.03 | 0.00 0.00 -0.01 | 0.00 0.00 | -2.87 -2.87"]}, "curves_in_HSE06": {"columns": "x | Q in u½Å | the cell's energy in eV above its own minimum, of v_Si–H_i(-2) | of v_Si–H_i(-3). Brackets mark a point that the curve leaves out, as one charge's electrons are changing their state there or before it, and a dash one that wasn't obtained.", "points": ["-3.10 | -2.33 | 2.585 | 4.507", "-2.24 | -1.69 | 1.390 | 2.981", "-1.45 | -1.09 | 0.594 | 1.783", "-0.70 | -0.53 | 0.140 | 0.890", "0.00 | 0.00 | 0.000 | 0.318", "0.25 | 0.19 | 0.018 | 0.181", "0.50 | 0.38 | 0.071 | 0.081", "0.75 | 0.56 | 0.158 | 0.021", "1.00 | 0.75 | (0.272) | 0.000", "1.65 | 1.25 | (0.500) | 0.146", "2.32 | 1.74 | – | 0.610", "2.98 | 2.24 | – | 1.411", "3.65 | 2.75 | – | 2.611"]}, "host_crystal": {"primitive_cell_Å": ["3.0779 0.0000 0.0000", "-1.5390 2.6655 0.0000", "0.0000 0.0000 10.0772"], "supercell_matrix": [[0, 4, 0], [2, -1, -1], [-5, -2, 0]], "nearest_image_Å": 12.3, "means_over_directions_in_r²SCAN": {"optical_permittivity": 6.64, "static_permittivity": 10.0, "mean_longitudinal_optical_phonon_meV": 121}, "masses_of_one_band_and_valley_in_HSE06": {"electron": {"density_of_states": 0.35, "harmonic_mean": 0.34}, "hole": {"density_of_states": 1.6, "harmonic_mean": 0.68}}}, "notes_on_the_results": {"notes_with_values_in_HSE06_unless_they_name_another_method": ["In HSE06 the carrier changes its orbital on the defect between the minima. The curves keep to one orbital, so barriers beyond that change are less sure.", "In r²SCAN the curves leave out one or more points at or between the minima, from where the energy or slope breaks from their trend, so barriers beyond that are less sure."]}, "run_times": ["HSE06 relaxation and search for lower electronic states in our DFT code, 3 runs (160 atoms): 24 to 34 s each on one H100.", "HSE06 in our DFT code: both charges' relaxations, the points of both curves, and the searches for lower electronic states (160 atoms): 204 s on one H100.", "HSE06 relaxation of the perfect supercell, and band edges in the primitive cell, in our DFT code (160 atoms): 14 s on one H200.", "HSE06 electron–phonon couplings with the band edges in our DFT code (160 atoms): 133 s on one H100.", "DD-r²SCAN in our DFT code: both charges' relaxations, the points of both curves, and the searches for lower electronic states (160 atoms): 248 s on one H100.", "DD-r²SCAN relaxation of the perfect supercell, and band edges in the primitive cell, in our DFT code (160 atoms): 15 s on one H200.", "HISS in our DFT code: both charges' relaxations, the points of both curves, and the searches for lower electronic states (160 atoms): 243 s on one H100.", "HISS relaxation of the perfect supercell, and band edges in the primitive cell, in our DFT code (160 atoms): 38 s on one H200.", "r²SCAN in our DFT code: both charges' relaxations, the points of both curves, and the searches for lower electronic states (160 atoms): 1,366 s on 32 vCPUs (AMD EPYC 9755).", "r²SCAN relaxation of the perfect supercell, and band edges in the primitive cell, in our DFT code (160 atoms): 17 s on 32 vCPUs (AMD EPYC)."]}